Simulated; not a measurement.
{"formula": "Li6Pu2O7", "space_group": "P-1", "property": "magnetic ordering temperature, exchange couplings and magnons", "method": {"name": "r²SCAN+U (U = 1 eV on Pu) fit to collinear orders' energies, with a classical Monte Carlo", "program": "The DFT code and UppASD 6.0.2", "known_error": "Our tests had too few crystals with such spins to give its error."}, "notes": ["The couplings are from the energies of collinear orders, with the relaxed crystal held. 23 runs were made, in cells of up to 30 atoms. The k-meshes have 24 to 48 points.", "The Curie–Weiss temperature is much rougher than an ordering temperature, and can have the wrong sign where couplings compete.", "With the same couplings, quantum spins S would have mean-field and Curie–Weiss temperatures (S + 1)/S times as large as these classical ones.", "With a U the couplings and magnons may still be too strong. Classical spins order too low, which can hide that in the temperature.", "The remaining notes are on the crystal's structure and ground state.", "With spin–orbit coupling a gap in r²SCAN+U is usually too narrow, so it needn't be nearer the real one than the gap without.", "r²SCAN+U can choose the wrong magnetic order, or give one to a crystal that really has none."], "caution": "Some of these results are doubtful; see the notes after them.", "values": {"neel_temperature_K": null}, "structure": {"cell": {"a": 5.915, "b": 5.653, "c": 5.975, "alpha": 66.95, "beta": 86.42, "gamma": 85.31}, "sites": [["Li", "2i", 0.1713, 0.2116, 0.1607], ["Li", "2i", 0.1284, 0.4158, 0.6641], ["Li", "2i", 0.5291, 0.7682, 0.5719], ["Pu", "2i", 0.3316, 0.7451, 0.0587], ["O", "1a", 0, 0, 0], ["O", "2i", 0.1798, 0.4303, 0.342], ["O", "2i", 0.3399, 0.5044, 0.8359], ["O", "2i", 0.4506, -0.0075, 0.248]], "relaxed_in": "r²SCAN+U (U = 1 eV on Pu)", "starting_structure": "a calculated one from the Open Quantum Materials Database"}, "ground_state": {"method": "r²SCAN+U", "program": "dft", "energy_above_hull_meV_per_atom": 48, "magnetic_order": "antiferromagnetic"}, "notes_on_the_results": {"notes": ["Because of the f moments of Pu, none of the figures below is given as a value.", "They are fitted to E = −Σ J e·e over pairs of unit vectors, so a positive J favours parallel spins. There are 7 couplings, out to 5.9 Å, which take in those of longer bonds. Of the couplings, 4 are too small to tell from none, and taken as none. The fit misses the energies by 0.15 meV per spin, where those energies span 15 meV per spin. The spins are Pu 4.0 μB, by the orders' net moments. Spin–orbit coupling is left out, and the functional describes the f moments of Pu badly, so what follows may be far from the truth.", "The chief couplings in meV, each with the first atom's number of such neighbours and how their spins lie: Pu–Pu +11.3 (1 at 3.46 Å, parallel), −3.5 (1 at 4.59 Å, opposed), −0.20 (2 at 5.65 Å, opposed).", "All of one atom's couplings add up to: Pu +15.1 meV. In such a sum each counts as positive where it favours this order. In the model, parallel spins lie 3.9 meV per spin above this order, with the structure held.", "In the model this order is stable against every small turn, so no spiral, canting or other order lies lower.", "In a classical Monte Carlo (UppASD) it orders at 7.5 K, against 59 K in mean field. In one direction its order has next to no stiffness, since its layers or chains are hardly coupled or since couplings cancel, and a lone layer or chain of such spins never quite orders. So the Monte Carlo's figure is only an estimate: the temperature at which the order spreads across the finite sample that was simulated, or across one of its layers. Whether and where the real crystal orders would depend on its anisotropy and on quantum fluctuations, which are left out. The Curie–Weiss temperature is +29 K for these classical spins.", "Magnons, by UppASD's linear spin-wave theory without anisotropy: their band is 13 meV wide, and long waves travel at 1.4 km/s in the fastest direction. The long waves' speed in the slowest direction couldn't be settled.", "The remaining notes are on the crystal's structure and ground state.", "The crystal's relaxation moved far from the starting structure.", "The ground state's moments on plutonium are the spins alone, without the orbital moments that spin–orbit coupling brings. The real moments on plutonium, and their order, may be quite different, or they may vanish."]}, "run_times": {"this_property": ["r²SCAN+U single point, 21 runs (30 atoms, spin-polarised): from 18 s (32 k-points) to 3.2 min (36 k-points) on 16 vCPUs, summing to 27 min.", "r²SCAN+U single point, 2 runs (15 atoms, 48 k-points, spin-polarised): 57 s to 1.8 min each on 4 vCPUs (Intel Xeon).", "UppASD, classical Heisenberg Monte Carlo temperature scan with the model's ground state and spin waves (4 spins and 8 couplings per cell, supercells of some thousands of spins): 35 s on 16 vCPUs (AMD EPYC).", "Together these used 7.5 vCPU-hours."]}}